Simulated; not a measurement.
{"formula": "In", "space_group": "Fm-3m", "property": "sound speeds, the Debye temperature, and rough estimates of the thermal conductivity", "method": {"name": "Christoffel's equation for sound, starting from the crystal as relaxed in revPBE+D3", "program": "dft", "in_general": "The elastic constants, from strained cells in the ground state's own method, give the speeds and the Debye temperature. Cahill's model gives the conductivity of a glass, and Slack's formula a rough one for the crystal, with no scattering calculated and the anharmonicity guessed from Poisson's ratio. In our test on 51 measured crystals, with r²SCAN's elastic constants, Slack's was typically off by a factor of 2.6, either way. The ground state's own program gives the stresses. Our own scripts fit the elastic constants to them, and apply the published formulas."}, "caution": "Some of these results are doubtful; see the notes after them.", "values": {"longitudinal_sound_speed_of_a_polycrystal_in_km/s": null, "shear_sound_speed_of_a_polycrystal_in_km/s": null, "Debye_mean_of_the_sound_speeds_in_km/s": null, "highest_sound_speed_in_any_direction_in_km/s": null, "lowest_sound_speed_in_any_direction_in_km/s": null, "acoustic_impedance_of_a_polycrystal_in_MRayl": null, "Debye_temperature_from_the_elastic_constants_in_K": null, "least_lattice_thermal_conductivity_at_300_K_by_Cahill's_model_in_W/(m_K)": null, "lattice_thermal_conductivity_at_300_K_by_Slack's_formula_in_W/(m_K)": null}, "structure": {"cell": {"a": 4.684}, "sites": [["In", "4a", 0, 0, 0]], "relaxed_in": "revPBE+D3", "starting_structure": "a measured one from the Crystallography Open Database"}, "notes_on_the_results": {"notes": ["Sound, from the elastic constants by the DFT code's revPBE+D3: there are no speeds to give.", "Elastic constants in GPa (atoms relaxed under strains of about 2%): C₁₁ = 41.9, C₁₂ = 43.5, C₄₄ = 9.8.", "The crystal is mechanically unstable, and has no moduli: a strain in the proportions ε₁ = ε₂ = −0.5, ε₃ = 1 lowers its energy. That strain's stiffness is so near zero that a small error could reverse this."]}, "run_times": {"this_calculation": ["revPBE+D3 relaxation in a fixed cell for the elastic constants, 2 runs (1 atom, 25×25×25 k-mesh, 1 step): 13 to 25 s each on 4 vCPUs (Intel Xeon)."]}}